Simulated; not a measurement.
{"formula": "C15H16Cl4S2Sn", "space_group": "C2/c", "property": "effective masses", "method": {"name": "r²SCAN+rVV10 without spin–orbit coupling or phonons, as the bare bands' conductivity masses, averaged over each edge's carriers at 300 K", "program": "The DFT code and BoltzTraP2 26.3.1", "known_error": "We have no test on crystals of molecules, whose masses depend strongly on the functional, and whose real carriers often hop as small polarons."}, "notes": ["A carrier's mass is the harmonic mean over directions.", "The distance to the next band is the least at one k-point, among the states within 0.1 eV of the edge.", "Coordinates of k are in the reciprocal axes of the conventional cell."], "caution": "The crystal's structure or ground state is in some doubt; see the notes after the results.", "structure": {"cell": {"a": 7.747, "b": 13.724, "c": 17.441, "beta": 92.92}, "sites": [["Sn", "4e", 0, 0.0418, 0.25], ["C", "4e", 0, 0.3422, 0.25], ["C", "8f", -0.0006, 0.385, 0.0221], ["C", "8f", 0.0387, 0.3397, 0.9539], ["C", "8f", 0.0912, 0.3181, 0.6014], ["C", "8f", 0.1466, 0.283, 0.288], ["C", "8f", 0.1711, 0.4089, 0.4645], ["C", "8f", 0.1973, 0.1147, 0.4819], ["C", "8f", 0.2383, 0.1601, 0.4136], ["H", "8f", 0.057, 0.3899, 0.208], ["H", "8f", 0.0585, 0.2845, 0.6548], ["H", "8f", 0.0639, 0.0985, 0.4932], ["H", "8f", 0.1021, 0.4037, 0.0641], ["H", "8f", 0.1716, 0.3223, 0.9425], ["H", "8f", 0.2023, 0.4466, 0.4124], ["H", "8f", 0.224, 0.2461, 0.2462], ["H", "8f", 0.2319, 0.3296, 0.3236], ["S", "8f", 0.0604, 0.1916, 0.3512], ["Cl", "8f", 0.0711, 0.0759, 0.8489], ["Cl", "8f", 0.2053, 0.4401, 0.7854]], "relaxed_in": "r²SCAN+rVV10", "starting_structure": "a measured one from the Crystallography Open Database"}, "values": {"electron_mass_mₑ": 1.2, "electron_masses_by_direction_mₑ": {"at 30° from [101]": 0.69, "at 13° from [10−1]": 1.3, "along b": 5.0}, "electron_density_of_states_mass_mₑ": 1.4, "effective_density_of_conduction_states_at_300_K_per_cm3": 4.2e+19, "conduction_bottom_at": "zone-boundary point k = (0, 1, 0)", "distance_to_the_next_conduction_band_eV": 0.07, "hole_mass_mₑ": 1.4, "hole_masses_by_direction_mₑ": {"at 6° from [101]": 0.55, "along b": 3.8, "at 28° from a": 11}, "hole_density_of_states_mass_mₑ": 2.5, "effective_density_of_valence_states_at_300_K_per_cm3": 9.9e+19, "valence_top_at": "Γ", "distance_to_the_next_valence_band_eV": 0.18}, "ground_state": {"method": "r²SCAN+rVV10", "program": "dft", "energy_above_hull_meV_per_atom": 102, "magnetic_order": "none"}, "notes_on_the_results": {"notes": ["The remaining notes are on the crystal's structure and ground state.", "In our tests on crystals of molecules, so narrow a gap in r²SCAN+rVV10 was typically 25 to 40% narrower than HSE06's, which may itself be too narrow."]}, "run_times": {"this_property": ["r²SCAN+rVV10 single point with band energies, 6 runs (76 atoms, 12 k-points): from 19 s (bands at 24 k-points) to 2.9 min (bands at 320 k-points) on 16 vCPUs, summing to 11 min.", "BoltzTraP2, band interpolation and Boltzmann transport (76 atoms, 4 bands, 665 irreducible k-points): 12 s on 4 vCPUs (AMD EPYC).", "Together these used 2.9 vCPU-hours."]}}